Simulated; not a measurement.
{"formula": "CaGa2O4", "space_group": "P2_1/c", "property": "relaxed structure and formation energy", "method": {"name": "r²SCAN", "program": "dft", "known_error": "On oxides and halides in our tests, it missed measured formation enthalpies by 0.07 eV per atom and volumes by 1% on average. Its competing phases and elements may have used one too. Put on one zero, their energies agreed within 0.13 meV per atom in nine of ten, but about one magnetic run in fifty ended in another state."}, "notes": ["A learned potential took the relaxation's first steps, and DFT finished it. No distortion of lower symmetry was looked for, except any that an order of spins or orbitals brings, so the crystal may be unstable against one.", "The hull is built from a list of measured and predicted phases of these elements, in the same method. Most of those were relaxed by a learned potential and then loosely by DFT, which in a few left the potential's cell as it was.", "A label such as Ca1 counts that element's sites, in the structure's order.", "The formation energy is relative to fcc Ca, α-Ga and O₂ molecules.", "The gap in r²SCAN is typically 20 to 30% too narrow, by our tests."], "structure": {"cell": {"a": 7.967, "b": 8.807, "c": 10.588, "beta": 94.86}, "sites": [["Ca", "4e", -0.0009, 0.2127, 0.1297], ["Ca", "4e", 0.4615, 0.236, 0.1468], ["Ga", "4e", 0.1749, 0.554, 0.1392], ["Ga", "4e", 0.2356, 0.059, 0.3698], ["Ga", "4e", 0.2898, 0.6096, 0.6177], ["Ga", "4e", 0.3011, 0.0951, 0.8907], ["O", "4e", 0.029, 0.5285, 0.825], ["O", "4e", 0.1362, 0.7426, 0.0702], ["O", "4e", 0.2085, 0.0703, 0.044], ["O", "4e", 0.2317, 0.2454, 0.2856], ["O", "4e", 0.2753, 0.0848, 0.5411], ["O", "4e", 0.2752, 0.587, 0.303], ["O", "4e", 0.3723, 0.5633, 0.7819], ["O", "4e", 0.4871, 0.6639, 0.5525]], "relaxed_in": "r²SCAN", "before_relaxation": {"source": "a measured one from the Crystallography Open Database", "space_group": "P2_1/c", "cell": {"a": 7.992, "b": 8.83, "c": 10.585, "beta": 94.72}, "sites": [["Ca", "4e", 0.0003, 0.2137, 0.1291], ["Ca", "4e", 0.4627, 0.2368, 0.1467], ["Ga", "4e", 0.1757, 0.5542, 0.1392], ["Ga", "4e", 0.2343, 0.0598, 0.3693], ["Ga", "4e", 0.2902, 0.6099, 0.618], ["Ga", "4e", 0.3017, 0.095, 0.8908], ["O", "4e", 0.0301, 0.5268, 0.825], ["O", "4e", 0.137, 0.7391, 0.0696], ["O", "4e", 0.2085, 0.0703, 0.0441], ["O", "4e", 0.2305, 0.2469, 0.2866], ["O", "4e", 0.2727, 0.0854, 0.5413], ["O", "4e", 0.2782, 0.5873, 0.3023], ["O", "4e", 0.3698, 0.5642, 0.7825], ["O", "4e", 0.4846, 0.661, 0.5525]]}}, "values": {"formation_energy_eV_per_atom": -2.455, "energy_above_hull_meV_per_atom": 1, "cohesive_energy_eV_per_atom": 5.19, "band_gap_eV": 3.79, "gap_is_direct": true, "least_direct_gap_eV": 3.79, "density_g_per_cm3": 4.37, "volume_Å3_per_atom": 13.22, "magnetic_order": "none", "dimensions_of_bonding": 3, "is_polar": false, "nearest_neighbours_Å": {"Ga–O": 1.83, "Ca–O": 2.27}, "neighbours": {"Ca1": "7 O (5 at 2.33 to 2.60 and 2 at 2.96 to 3.04 Å) [2 more O at 3.44 to 3.45 Å]", "Ca2": "7 O (6 at 2.27 to 2.65 and 1 at 3.11 Å) [1 more O at 3.30 Å]", "Ga1, Ga2, Ga3 and Ga4": "4 O at 1.83 to 1.87 Å [GaO₄ tetrahedron, angles 99 to 126°]", "O1 and O3": "2 Ga at 1.84 to 1.86 Å (109 to 124° apart) and 2 Ca (1 at 2.33 to 2.34 and 1 at 2.65 to 2.96 Å)", "O2 and O8": "2 Ga at 1.83 to 1.85 Å (117 to 126° apart) and 1 Ca at 2.27 to 2.33 Å", "O4 and O6": "2 Ga at 1.85 to 1.87 Å (111 to 113° apart) and 2 Ca at 2.39 to 2.60 Å", "O5 and O7": "2 Ga at 1.83 to 1.85 Å (115 to 116° apart) and 2 Ca (1 at 2.30 to 2.38 and 1 at 3.04 to 3.11 Å)"}, "shortest_distances_of_other_pairs_Å": {"Ga–Ga": 3.01, "Ca–Ga": 3.15, "Ca–Ca": 3.68}, "lowest_mixture_of_other_formulas": [{"formula": "Ca3Ga4O9", "space_group": "Cmm2", "share_of_atoms": 0.571, "formation_energy_eV_per_atom": -2.57, "structure_is_from": "the Materials Project"}, {"formula": "CaGa4O7", "space_group": "C2/c", "share_of_atoms": 0.429, "formation_energy_eV_per_atom": -2.306, "structure_is_from": "the Materials Project"}], "energy_above_that_mixture_meV_per_atom": 1}, "measured": ["Measured at an unlisted temperature: a = 7.992 Å, b = 8.830 Å, c = 10.585 Å and β = 94.72° (Deiseroth and Müller-Buschbaum, Zeitschrift für anorganische und allgemeine Chemie, 1973; COD 2002213). The relaxed volume is 0.6% smaller. In the measured cell, the relaxed fractional coordinates put every atom within 0.04 Å of its measured place.", "Measured: volume 13.29 Å³/atom (diffraction)."], "notes_on_the_results": {"notes": ["Through its 7 O, each Ca shares a face with 1 Ca, edges with 3 Ga, and corners with 3 Ca and 8 Ga. Through its 4 O, each Ga shares edges with 1 to 2 Ca, and corners with 3 to 5 Ca and 4 Ga (Ga–O–Ga 109 to 126°).", "Another structure of this formula, a measured one (COD 2002270) in space group Pna2_1, lies 3 meV per atom below the crystal, which counts as a tie, and its volume is about 2% smaller.", "The relaxed crystal is itself among the listed phases, one from the Materials Project, and the Materials Project or the COD lists a sample in its space group.", "No moments survive from a start with parallel spins.", "The band gap is direct, at Γ."]}, "run_times": {"relaxation_and_ground_state": ["The learned potential PET-MAD, first guess at the structure, which DFT may not use (56 atoms): 19 s on 4 vCPUs (Intel Xeon).", "r²SCAN single point, 2 runs (56 atoms): 17 s (12 k-points, spin-polarised) and 28 s (60 k-points) on 16 vCPUs (AMD EPYC).", "r²SCAN relaxation (56 atoms, 12 k-points, 4 steps): 15 s on 16 vCPUs (AMD EPYC).", "r²SCAN single point with band energies, 2 runs (56 atoms, 18 k-points): 18 s (bands at 5 k-points) and 60 s (bands at 59 k-points) on 16 vCPUs (AMD EPYC).", "Together these used 38 vCPU-minutes."]}}